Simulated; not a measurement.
{"formula": "Rb2Tl3NpO6", "space_group": "C2/m", "property": "relaxed structure and formation energy", "method": {"name": "r²SCAN", "program": "dft", "known_error": "On compounds of Pa to Cm in our tests, with or without rVV10, it missed over 50 measured formation enthalpies by 0.07 to 0.08 eV per atom and 147 volumes by 2.2% on average."}, "notes": ["A learned potential took the relaxation's first steps, and DFT finished it. No distortion of lower symmetry was looked for, except any that an order of spins or orbitals brings, so the crystal may be unstable against one.", "The values with spin–orbit coupling rest on a further run, with no atom moved. All the others leave it out. With Pa to Cm we haven't tested the coupling's effect on the formation energy against measurement, and it can differ much between functionals and between programs.", "The hull is built from a list of measured and predicted phases of these elements, in the same method. Most of those were relaxed by a learned potential and then loosely by DFT, which in a few left the potential's cell as it was.", "In our tests the cohesive energies of Th to Cm missed by up to 1 eV per atom.", "Without spin–orbit coupling, which lowers free atoms of Tl, Pb, Bi and Po, the cohesive energy is too high.", "A label such as Tl1 counts that element's sites, in the structure's order.", "The formation energy is relative to bcc Rb, hcp Tl, α-Np and O₂ molecules.", "Our list of phases has no other structure of this formula, so none was compared.", "Neptunium has no stable isotope, so this crystal is radioactive.", "Where empty 5f levels set the gap, that in r²SCAN can be far narrower than a hybrid functional's, and we haven't tested it against measurement.", "With spin–orbit coupling a gap in r²SCAN is usually too narrow, so it needn't be nearer the real one than the gap without."], "structure": {"cell": {"a": 6.763, "b": 12.078, "c": 6.382, "beta": 108.83}, "sites": [["Rb", "4g", 0, 0.172, 0], ["Tl", "2c", 0, 0, 0.5], ["Tl", "4h", 0, 0.3515, 0.5], ["Np", "2b", 0, 0.5, 0], ["O", "4i", 0.3284, 0, 0.2379], ["O", "8j", 0.185, 0.3858, 0.1765]], "relaxed_in": "r²SCAN", "before_relaxation": {"source": "a calculated one from the Alexandria database", "space_group": "C2/m", "cell": {"a": 6.831, "b": 12.306, "c": 6.497, "beta": 108.94}, "sites": [["Rb", "4g", 0, 0.1723, 0], ["Tl", "2c", 0, 0, 0.5], ["Tl", "4h", 0, 0.3541, 0.5], ["Np", "2b", 0, 0.5, 0], ["O", "4i", 0.3277, 0, 0.2297], ["O", "8j", 0.1853, 0.3861, 0.1773]]}}, "values": {"formation_energy_eV_per_atom": -1.808, "energy_above_hull_meV_per_atom": 67, "cohesive_energy_eV_per_atom": 4.24, "band_gap_eV": 0.94, "gap_is_direct": true, "least_direct_gap_eV": 0.94, "density_g_per_cm3": 7.52, "volume_Å3_per_atom": 20.56, "magnetic_order": "none", "formation_energy_with_spin_orbit_eV_per_atom": -1.803, "band_gap_with_spin_orbit_eV": 0.82, "least_direct_gap_with_spin_orbit_eV": 0.82, "dimensions_of_bonding": 3, "is_polar": false, "nearest_neighbours_Å": {"Np–O": 1.96, "Tl–O": 2.47, "Rb–O": 2.8}, "neighbours": {"Rb": "6 O (2 at 2.80, 2 at 2.93 and 2 at 3.06 Å)", "Tl1": "6 O (4 at 2.80 and 2 at 3.18 Å)", "Tl2": "4 O (2 at 2.47 and 2 at 2.77 Å, the nearest two 87° apart) [TlO₄, all to one side, with angles of 67, 87, 100 and 163°]", "Np": "6 O (4 at 1.96 and 2 at 2.19 Å) [NpO₆ octahedron, uneven bonds]", "O1": "1 Np at 2.19 Å, 3 Tl (2 at 2.47 and 1 at 3.18 Å) and 2 Rb at 3.06 Å", "O2": "1 Np at 1.96 Å, 2 Tl at 2.77 and 2.80 Å and 2 Rb at 2.80 and 2.93 Å"}, "shortest_distances_of_other_pairs_Å": {"Tl–Tl": 3.59, "Tl–Np": 3.66, "Rb–Tl": 3.81, "Rb–Rb": 3.87, "Rb–Np": 3.96}, "lowest_mixture_of_other_formulas": [{"formula": "Rb2NpO4", "space_group": "I4/mmm", "share_of_atoms": 0.583, "formation_energy_eV_per_atom": -2.708, "structure_is_from": "the Materials Project"}, {"formula": "Tl4O3", "space_group": "P2_1/m", "share_of_atoms": 0.292, "formation_energy_eV_per_atom": -0.727, "structure_is_from": "the Materials Project"}, {"formula": "Tl2O", "space_group": "R-3m", "share_of_atoms": 0.125, "formation_energy_eV_per_atom": -0.664, "structure_is_from": "the Materials Project"}], "energy_above_that_mixture_meV_per_atom": 67}, "notes_on_the_results": {"notes": ["Through its 6 O, Tl1 shares edges with 4 Tl and 2 Np, and corners with 2 Np. Through its 4 O, Tl2 shares edges with 3 Tl and 2 Np. Through its 6 O, Np shares edges with 6 Tl, and corners with 2 Tl. That count leaves out Rb.", "No moments survive from a start with parallel spins.", "The band gap is direct, at Γ. The conduction bands are as low at the zone-boundary point k = (0, 1, 0), to within 0.01 eV. Here k is in the reciprocal axes of the conventional cell.", "Spin–orbit coupling changes the gap by at most a third, and on average narrows the direct gaps by under a third of the least one, so the bands are taken not to be inverted by it."]}, "run_times": {"relaxation_and_ground_state": ["The learned potential PET-OMat, first guess at the structure, which DFT may not use (12 atoms): 10 s on 4 vCPUs (Intel Xeon).", "r²SCAN single point, 4 runs (12 atoms): from 18 s (48 k-points) to 62 s (192 k-points) on 4 vCPUs (Intel Xeon), summing to 3.0 min.", "r²SCAN single point (12 atoms, 36 k-points, spin-polarised): 37 s on 16 vCPUs (Intel Xeon).", "r²SCAN relaxation (12 atoms, 36 k-points, 9 steps): 2.1 min on 4 vCPUs (Intel Xeon).", "r²SCAN relaxation (12 atoms, 80 k-points, 2 steps): 7 s on 16 vCPUs (AMD EPYC).", "r²SCAN single point with band energies (12 atoms, 96 k-points, bands at 188 k-points): 18 s on 16 vCPUs (Intel Xeon).", "r²SCAN single point with band energies (12 atoms, 96 k-points, bands at 22 k-points): 41 s on 4 vCPUs (Intel Xeon).", "r²SCAN+SOC single point with band energies, 2 runs (12 atoms, 48 k-points): 36 s (bands at 13 k-points) and 2.6 min (with a search for the band edges over many further k-points) on 16 vCPUs.", "Together these used 92 vCPU-minutes."]}}